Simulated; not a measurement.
{"formula": "FeF2", "space_group": "Pbcn", "property": "refractive index and optical absorption", "method": {"name": "r²SCAN+U by independent particles, moved to HSE06's gap, without excitons, local fields, phonons or spin–orbit coupling", "program": "dft", "known_error": "We have no test on magnets, and in our tests on 54 other crystals with direct gaps over 1.2 eV, it missed the refractive index measured below the gap by 3% on average."}, "notes": ["In a magnet one shift for all transitions is crude, and those within an ion's own shell, which colour many such crystals, are missing.", "The onsets share the error of HSE06's gap. In our tests on 44 magnetic insulators of 3d metals, HSE06 missed the measured gap, mostly an edge of absorption, by 0.7 eV on average, and was usually too wide.", "The remaining notes are on the crystal's structure and ground state.", "In our tests on five chlorides and bromides, the gap in r²SCAN with a U was up to 1.5 eV too narrow. We have tested no fluoride, whose gap may be several eV too narrow.", "r²SCAN+U can choose the wrong magnetic order, or give one to a crystal that really has none."], "caution": "Some of these results are doubtful; see the notes after them.", "structure": {"cell": {"a": 4.819, "b": 5.621, "c": 5.411}, "sites": [["Fe", "4c", 0, 0.1556, 0.25], ["F", "8d", 0.2281, 0.1189, 0.5836]], "relaxed_in": "r²SCAN+U (U = 2.5 eV on Fe)", "starting_structure": "a calculated one from the Alexandria database"}, "values": {"refractive_index_at_long_wavelengths": 1.54, "electronic_permittivity": 2.38, "refractive_index_at_589_nm": 1.56, "refractive_index_at_589_nm_by_polarisation": {"along a": 1.54, "along b": 1.56, "along c": 1.56}, "birefringence_at_long_wavelengths": 0.019, "birefringence_at_589_nm": 0.02, "abbe_number": 58, "onset_of_direct_absorption_at_1_per_μm_eV": 4.26, "onset_above_band_gap_eV": 0.75, "onset_of_direct_absorption_at_10_per_μm_eV": 6.12, "direct_absorption_at_589_nm_per_μm": 0, "efficiency_of_an_ideal_solar_cell_0.5_μm_thick_by_direct_absorption_percent": 0.0}, "measured": ["Measured on FeF2 (P42/mnm): refractive index 1.514 (at 589 nm, middle principal value).", "Measured on FeF2 (tetragonal, P42/mnm): refractive index 1.514 (single crystal, at 589 nm, in the basal plane, 298 K).", "Measured on FeF2 (tetragonal, P42/mnm): refractive index 1.524 (single crystal, at 589 nm, along c, 298 K).", "Measured on FeF2 (P42/mnm): refractive index 1.518 (at 589 nm, in the basal plane)."], "ground_state": {"method": "r²SCAN+U", "program": "dft", "energy_above_hull_meV_per_atom": 24, "magnetic_order": "antiferromagnetic"}, "notes_on_the_results": {"notes": ["Every transition is moved up by 0.74 eV, which makes the least direct gap 3.53 eV, as in HSE06. That is also its band gap, to within 0.02 eV.", "The transition across r²SCAN+U's least direct gap, at Γ, is forbidden or nearly so: its Kane energy 2|p|²/m is under 0.01 eV. No transition at that point up to 3.0 eV higher has a mean Kane energy of 1 eV.", "Direct absorption that is under 1 per μm, but can still matter in a thick piece, begins at the least direct gap of 3.53 eV.", "Some polarisation reaches 1 per μm at 4.23 eV, but from 5.35 to 5.91 eV none does, and only at 6.06 eV do they all. By axis, it is first reached at 5.91 eV along a, 4.42 eV along b and 4.23 eV along c. In between, the strongest absorption falls back to 0.10 per μm, at 4.62 eV.", "Up to 11 eV, the mean ε₂, smoothed by 0.1 eV, has 5 peaks, of which the lowest in energy and the most prominent are 0.12 at 4.5 eV, 0.58 at 6.3 eV, 0.95 at 7.7 eV and 2.0 at 10.6 eV.", "A weaker band lies below the main absorption, and the onset at 1 per μm may be either's.", "The remaining notes are on the crystal's structure and ground state.", "The crystal lies 24 meV per atom above another structure of this formula, a measured one (COD 9007536) in space group P4_2/mnm."]}, "run_times": {"this_property": ["HSE06 single point with band energies (12 atoms, 54 k-points, bands at 6 k-points, spin-polarised): 31 s on 16 vCPUs (AMD EPYC).", "r²SCAN+U single point with independent-particle optics (12 atoms, 250 k-points, 114 bands, k·p interpolation between the k-points, spin-polarised): 34 s on 16 vCPUs (AMD EPYC).", "r²SCAN+U single point with independent-particle optics (12 atoms, 250 k-points, 1 k-point for the optics, 39 empty bands, spin-polarised): 34 s on 16 vCPUs (AMD EPYC).", "Together these used 26 vCPU-minutes."]}}